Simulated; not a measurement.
{"formula": "Zr3ZnC", "space_group": "Cmcm", "property": "relaxed structure and formation energy", "method": {"name": "r²SCAN", "program": "dft", "known_error": "On alloys and other crystals with few anions or none in our tests, it missed measured formation enthalpies by 0.05 eV per atom and volumes by 1.5% on average. Its competing phases and elements may have used one too. Put on one zero, their energies agreed within 0.13 meV per atom in nine of ten, but about one magnetic run in fifty ended in another state."}, "notes": ["A learned potential took the relaxation's first steps, and DFT finished it. No distortion of lower symmetry was looked for, except any that an order of spins or orbitals brings, so the crystal may be unstable against one.", "The hull is built from a list of measured and predicted phases of these elements, in the same method. Most of those were relaxed by a learned potential and then loosely by DFT, which in a few left the potential's cell as it was.", "In our tests the cohesive energies of 22 transition metals missed by 0.4 eV per atom on average, and a compound carries its elements' errors in proportion.", "The states at the Fermi level are averaged over about 0.1 eV.", "A label such as Zr1 counts that element's sites, in the structure's order.", "The formation energy is relative to ω-Zr (lower in r²SCAN than its usual form), hcp Zn and graphite.", "Our list of phases has no other structure of this formula, so none was compared."], "structure": {"cell": {"a": 3.385, "b": 11.599, "c": 9.041}, "sites": [["Zr", "4c", 0, 0.0505, 0.25], ["Zr", "8f", 0, 0.3725, 0.0496], ["Zn", "4c", 0, 0.7465, 0.25], ["C", "4a", 0, 0, 0]], "relaxed_in": "r²SCAN", "before_relaxation": {"source": "a calculated one, made by putting other elements into a structure from the Materials Project or the Crystallography Open Database and relaxing it with the learned potential PET-OMat", "space_group": "Cmcm", "cell": {"a": 3.393, "b": 11.615, "c": 9.049}, "sites": [["Zr", "4c", 0, 0.0497, 0.25], ["Zr", "8f", 0, 0.3728, 0.0497], ["Zn", "4c", 0, 0.746, 0.25], ["C", "4a", 0, 0, 0]]}}, "values": {"formation_energy_eV_per_atom": -0.595, "energy_above_hull_meV_per_atom": 0, "cohesive_energy_eV_per_atom": 5.83, "band_gap_eV": 0.0, "states_at_fermi_level_per_eV_per_atom": 0.62, "unenhanced_sommerfeld_coefficient_mJ_per_K2_per_mol_of_atoms": 1.47, "density_g_per_cm3": 6.57, "volume_Å3_per_atom": 17.75, "magnetic_order": "none", "dimensions_of_bonding": 3, "is_polar": false, "nearest_neighbours_Å": {"Zr–C": 2.29, "Zr–Zn": 2.83}, "neighbours": {"Zr1": "2 C at 2.33 Å (151° apart), 3 Zn (2 at 2.83 and 1 at 3.53 Å) and 10 Zr (4 at 3.23, 4 at 3.32 and 2 at 3.39 Å)", "Zr2": "2 C at 2.29 Å (95° apart), 3 Zn (2 at 2.88 and 1 at 3.04 Å) and 10 Zr at 3.09 to 3.62 Å", "Zn": "9 Zr (8 at 2.83 to 3.04 and 1 at 3.53 Å) and 2 Zn at 3.39 Å", "C": "6 Zr (4 at 2.29 and 2 at 2.33 Å) [CZr₆ octahedron, angles 85 to 95°]"}, "lowest_mixture_of_other_formulas": [{"formula": "Zr2C", "space_group": "Fd-3m", "share_of_atoms": 0.6, "formation_energy_eV_per_atom": -0.741, "structure_is_by_analogy": true}, {"formula": "ZrZn", "space_group": "Pm-3m", "share_of_atoms": 0.4, "formation_energy_eV_per_atom": -0.322, "structure_is_from": "the Materials Project"}], "energy_above_that_mixture_meV_per_atom": -21}, "notes_on_the_results": {"notes": ["The relaxed crystal is itself among the listed phases, one from Alexandria.", "No lower state came from starting with parallel or opposed spins."]}, "run_times": {"relaxation_and_ground_state": ["The learned potential PET-MAD, first guess at the structure, which DFT may not use (10 atoms): 9 s on 4 vCPUs (Intel Xeon).", "r²SCAN single point, 10 runs (10 atoms): from 14 s (192 k-points, light settings) to 50 s (180 k-points, spin-polarised, light settings) on 4 vCPUs (AMD EPYC), summing to 5.0 min.", "r²SCAN single point, 3 runs (spin-polarised, light settings): from 16 s to 18 s (both of those: 20 atoms, 96 k-points) on 16 vCPUs (AMD EPYC), summing to 50 s.", "r²SCAN relaxation (10 atoms, 288 k-points, 5 steps): 23 s on 16 vCPUs (AMD EPYC).", "r²SCAN single point with band energies (10 atoms, 288 k-points, bands at 242 k-points): 16 s on 16 vCPUs (AMD EPYC).", "Together these used 44 vCPU-minutes."]}}